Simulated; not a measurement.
{"formula": "K4Ge2O[B4O8(OH)]2", "space_group": "C2/c", "property": "Bader charges", "method": {"name": "r²SCAN, with Bader's analysis of the density", "program": "our DFT code", "known_error": "In our tests on over 100 crystals, our DFT code's and VASP's mean charges of an element differed by 0.01 e in the median, and by about 0.3 e at most, in perchlorates, where our DFT code's match a calculation with all the electrons."}, "notes": ["Sites are numbered by element in the order of the structure's list, and are given only where an element's atoms differ by 0.05 e or more.", "A Bader charge is not an oxidation state: in a salt it's usually smaller, and in an alloy it also counts how the atoms share the space.", "Our own script averages the atoms' charges, and gives any maximum of the density on a bond between two like atoms of a non-metal or metalloid to those atoms.", "The remaining notes are on the crystal's structure and ground state.", "The gap in r²SCAN is typically 20 to 30% too narrow, by our tests."], "structure": {"cell": {"a": 12.112, "b": 6.809, "c": 19.9, "beta": 92.91}, "sites": [["K", "8f", 0.1338, 0.0884, 0.4867], ["K", "8f", 0.1394, 0.3285, 0.2978], ["Ge", "8f", 0.0233, 0.1427, 0.6746], ["H", "8f", 0.1015, 0.4314, 0.9264], ["B", "8f", 0.1072, 0.2016, 0.1143], ["B", "8f", 0.1183, 0.4575, 0.0271], ["B", "8f", 0.1505, 0.4707, 0.6461], ["B", "8f", 0.2042, 0.2248, 0.8502], ["O", "4e", 0, 0.9836, 0.25], ["O", "8f", 0.0296, 0.0362, 0.113], ["O", "8f", 0.0776, 0.3645, 0.1563], ["O", "8f", 0.0944, 0.2859, 0.8496], ["O", "8f", 0.1086, 0.2639, 0.0416], ["O", "8f", 0.1169, 0.473, 0.462], ["O", "8f", 0.1318, 0.3055, 0.6913], ["O", "8f", 0.1392, 0.4013, 0.575], ["O", "8f", 0.2199, 0.1314, 0.1361], ["O", "8f", 0.2306, 0.0326, 0.8412]], "relaxed_in": "r²SCAN", "starting_structure": "a calculated one from the Materials Project"}, "values": {"mean_charges_e": {"K": 0.89, "Ge": 2.51, "H": 0.63, "B": 2.42, "O": -1.54}, "charges_of_unlike_sites_e": {"O1": -1.3, "O2": -1.43, "O3": -1.64, "O4": -1.48, "O5": -1.63, "O6": -1.46, "O7": -1.42, "O8": -1.64, "O9": -1.63, "O10": -1.63}, "mean_basin_volumes_Å3": {"K": 20.1, "Ge": 7.7, "H": 1.7, "B": 1.4, "O": 15.7}}, "ground_state": {"method": "r²SCAN", "program": "our DFT code", "energy_above_hull_meV_per_atom": 0, "magnetic_order": "none"}, "run_times": {"this_property": ["Our DFT code, r²SCAN single point with Bader charges (70 atoms, 48 k-points): 85 s on 16 vCPUs (Intel Xeon)."]}}